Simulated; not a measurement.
{"property": "binding energies and charge levels of a defect pair", "host": "zinc-blende GaAs", "formula": "GaAs", "space_group": "F-43m", "defect": "Si on a site of Ga next to Si on a site of Ga", "symbol": "Si_Ga–Si_Ga", "method": "The defects' values and the gaps are calculated by DFT, and not measured. The main ones are the hybrid HSE06's, with r²SCAN's beside them where those were obtained. The program is the DFT code, a plane-wave PAW code, at 420 eV, with one mean-value k-point in each supercell. In every functional the cell is held at r²SCAN's lattice, and the host's sites and the distances between them are r²SCAN's. At each charge r²SCAN relaxed many starts in the small cell (sites, bonds made or broken, spins and random moves), and the best of those in the main cell. HSE06 then relaxed the best few at the charges that might be stable, with further starts where a carrier might settle on one atom. In the main cell the lowest states' energies add r²SCAN's change from that k-point to a 2×2×2 mesh. Charged cells have Kumagai and Oba's correction (Phys. Rev. B 89, 195205), by our own code, with the static permittivity. Band edges are the perfect crystal's in the same functional, a hybrid's from a coarse mesh plus r²SCAN's change to a fine one, and they aren't shifted to the measured gap. As a check of the size, r²SCAN's lowest structures were relaxed again in the large cell. There is no spin–orbit coupling, dispersion term or vibrational energy. Each run's spin is collinear and fixed. Open shells with no net spin were tried only on dangling bonds in a covalent crystal, or where some moments had turned over by themselves. Holes on separate anions were mostly tried only with parallel spins, so their net spin is undecided.", "known_error": "Against 60 measured levels of pairs, most of them in Si and none a deep one in an oxide, this method's HSE06 missed by 0.09 eV on average and by at most 0.42, so close levels or spins may be in the wrong order, and 14 of the 60 came out metastable or at or beyond a band's edge. Against 18 measured binding energies HSE06 missed by 0.21 eV on average and by at most 0.74, nearly always binding too strongly. Other functionals' values weren't checked against measurements. Levels in wide-gap oxides and nitrides are probably less sure, since they move with the share of exact exchange. The large cell moved about 95% of r²SCAN's levels and bindings by 0.09 eV or less, though it tends to move a layered host's further. Searching 61 defects again, with three times the random moves, found a lower state in HSE06 for 5 of them, by 0.2 to 0.5 eV, and at 7 of 183 stable charges.", "definitions": "The two parts are nearest neighbours of their kinds of site, and an interstitial lies beside its partner or on an atom beside it. A binding energy is the separate parts' energy less the pair's, so it's positive where they attract. At a fixed charge the parts share it in the cheapest way that their counted states allow, which may leave a hole (h⁺) or an electron (e⁻) to the crystal. At a given Fermi level each has its own stable charge, and electrons come and go at that level. A neutral defect is the lowest of its neutral state and its charged ones with their carriers given to the crystal, at the band's edge or self-trapped. Each charge has the lowest sites, shape and spin that were found for it, so a level may join states on unlike sites. Levels are thermodynamic. Stable charges, structures and unlabelled values are HSE06's. A level at or just beyond an edge is of a localised state, and may lie inside the real gap, above all where HSE06's is too narrow. Another functional's values are for the same charges, from its own valence band, and may lie outside its own gap. They're left out where no such state was obtained in it, or its lowest isn't counted. A state isn't counted if a carrier has over 30% of its weight spread on the far half of the atoms, so shallow, hydrogen-like levels are missing, and such a donor or acceptor shows as charged across the gap. Nor is one in which the host breaks down at an extreme charge, by joining its anions with more holes than the parts bring or by further atoms leaving their sites, though most that have a milder charge's shape do count, as do most pairs with v_O at +2. Such states weren't searched in full. A state's energy is its cell's less the perfect cell's, with its electrons exchanged at the valence band's top and no reservoir for its atoms. Its nearest atoms are in Å from its middle. An atom's moment is the spin in its share of the cell, which can be a neighbour's dangling bond's. A small v is a vacancy.", "notes_with_values_in_HSE06_unless_they_name_another_method": [], "band_gap_eV": {"HSE06": 1.35, "r2SCAN": 0.96}, "binding_energies": {"at_fixed_charge": [{"reaction": "Si_Ga(+1) + Si_Ga(+1) → Si_Ga–Si_Ga(+2)", "binding_eV": {"HSE06": -0.31, "r2SCAN": -0.3, "r2SCAN_in_the_large_cell": -0.3}}], "by_fermi_level_in_HSE06": [{"fermi_level": "the valence band's top", "reaction": "Si_Ga(+1) + Si_Ga(+1) → Si_Ga–Si_Ga(+2)", "binding_eV": {"HSE06": -0.31}}, {"fermi_level": "mid-gap", "reaction": "Si_Ga(+1) + Si_Ga(+1) → Si_Ga–Si_Ga(+2)", "binding_eV": {"HSE06": -0.31}}, {"fermi_level": "the conduction band's bottom", "reaction": "Si_Ga(+1) + Si_Ga(+1) → Si_Ga–Si_Ga(+2)", "binding_eV": {"HSE06": -0.31}}], "between_neutral_defects_in_HSE06": {"binding_eV": {"HSE06": -0.31}, "with_their_carriers_in_the_crystal": ["Si_Ga–Si_Ga(+2)", "Si_Ga(+1)"]}, "further_apart_in_r2SCAN": {"charge": 2, "about": "Some pairings beyond nearest neighbours, on the nearest pair's kinds of site, each relaxed once at its spin, with no search. A negative energy means that it's bound more strongly.", "pairings": [{"sites_apart_Å": 5.67, "energy_above_the_nearest_pair_eV": {"r2SCAN": -0.11}}]}}, "stable_charges_in_HSE06": [2], "charge_transition_levels": [], "levels_at_or_just_beyond_an_edge_in_HSE06": [{"transition": "(+2/+1)", "above_valence_band_eV": {"HSE06": 1.43, "r2SCAN": 1.11, "r2SCAN_in_the_large_cell": 1.16}, "below_conduction_band_in_HSE06_eV": -0.08}], "parts_alone": {"Si_Ga": {"stable_charges_in_HSE06": [1], "charge_transition_levels": []}}, "states": [{"method": "HSE06", "charge": 2, "stable_for_fermi_levels_eV": [0.0, 1.35], "net_spin_μB": 0, "structure": "One Si lies on a 4-fold site of Ga, with 4 As at 2.38 to 2.43 Å. One Si lies on a 4-fold site of Ga, with 4 As at 2.38 to 2.43 Å. Those two atoms are 3.98 Å apart.", "energy_eV": {"HSE06": 6295.136}, "of_which_Kumagai_Oba_correction_eV": 0.315, "nearest_atoms": ["Si -1.41 0.00 1.41", "Si 1.41 0.00 -1.41", "As -0.04 1.35 2.81", "As 2.81 1.35 -0.04", "As 0.04 1.35 -2.81", "As -2.81 1.35 0.04", "As 2.78 -1.41 -2.78", "As -2.78 -1.41 2.78", "As 0.00 -1.39 0.00"]}, {"method": "HSE06, with r²SCAN's change to the finer mesh in its energy", "charge": 1, "stable_for_fermi_levels_eV": null, "net_spin_μB": 1, "structure": "One Si lies on a 4-fold site of Ga, with 4 As at 2.39 to 2.42 Å. One Si lies on a 4-fold site of Ga, with 4 As at 2.39 to 2.42 Å. Those two atoms are 4.13 Å apart. Its largest moments, in μB, are 0.14 on Si, 0.14 on Si and 0.10 on As.", "energy_eV": {"HSE06": 6296.565}, "of_which_Kumagai_Oba_correction_eV": 0.079}, {"method": "HSE06, with r²SCAN's change to the finer mesh in its energy", "charge": 0, "stable_for_fermi_levels_eV": null, "net_spin_μB": 0, "structure": "One Si lies between the sites, with 3 As at 2.36 to 2.38 Å and 1 Si at 2.46 Å. One Si lies 0.64 Å from a 4-fold site of Ga, with 4 As at 2.38 to 2.79 Å and 1 Si at 2.46 Å. A 4-fold site of Ga is empty, 1.16 Å from the Si and 3.47 Å from the Si. Those two atoms are 2.46 Å apart.", "energy_eV": {"HSE06": 6298.016}, "of_which_Kumagai_Oba_correction_eV": 0}], "search": {"charges_tried": [-2, -1, 0, 1, 2, 3, 4], "r2SCAN_relaxations_in_the_small_cell": 281, "r2SCAN_relaxations_in_the_main_cell": 22, "HSE06_relaxations": 6}, "host_crystal": {"lattice": "relaxed in r²SCAN", "primitive_cell_Å": ["2.8335 -2.8335 0.0000", "-2.8335 0.0000 -2.8333", "2.8335 2.8335 0.0000"], "atoms_Å": ["Ga 0.0000 0.0000 0.0000", "As 1.4167 -1.4167 -1.4167"], "static_permittivity_in_r2SCAN_xx_yy_zz": [13.6, 13.6, 13.6], "supercells": {"small": {"atoms": 64, "nearest_image_Å": 11.3}, "main": {"atoms": 216, "nearest_image_Å": 17.0, "matrix": [[3, 6, 3], [3, 0, 3], [3, 0, -3]], "k_point": [0.23, -0.23, -0.25]}, "large": {"atoms": 440, "nearest_image_Å": 23.7}}}, "run_times": ["search of many r²SCAN relaxations, four at a time, in the small cell, 9 runs (64 atoms): 723 to 2,149 s each on 16 vCPUs (AMD EPYC, Intel Xeon).", "r²SCAN relaxation, in the main cell: 72 s on 32 vCPUs (AMD EPYC).", "r²SCAN relaxation, in the main cell, 23 runs: 6 to 22 s each on one H100.", "HSE06 band edges, in the primitive cell (2 atoms): 15 s on 32 vCPUs (AMD EPYC).", "r²SCAN band edges, in the primitive cell, 2 runs (2 atoms): 6 to 25 s each on 32 vCPUs (AMD EPYC).", "HSE06 relaxation, in the main cell, 7 runs: 16 to 45 s each on one H100.", "r²SCAN single point, in the main cell on 2×2×2 k-points: 273 s on 32 vCPUs (AMD EPYC).", "r²SCAN single point, in the main cell on 2×2×2 k-points, 12 runs: 10 to 22 s each on one H100.", "r²SCAN single point, in the main cell, 5 runs: 5 to 9 s each on one H100.", "r²SCAN relaxation, in the large cell, 4 runs: 14 to 41 s each on one H100."]}